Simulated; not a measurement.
{"formula": "Ti2RhIr5", "space_group": "Pbam", "property": "optical response and colour of a metal", "method": {"name": "r²SCAN", "program": "dft", "known_error": "In our tests on 21 metals, its reflectance near 633 nm missed the measured one by 4 percentage points in the median, but by 19 to 28 in copper, TiN and AuAl₂, and in an earlier test by 38 in VN."}, "notes": ["The spectrum is that of independent particles, without local fields or spin–orbit coupling. The free electrons' damping isn't calculated, but taken as 0.1 eV. The transitions between bands are smeared by 0.1 eV, and their lifetimes, which would smooth peaks and dips, are left out.", "A reflectance is a flat surface's at normal incidence, and the colour is that of its mirror reflection in daylight. They and ε are means over polarisations. The film is free-standing and has that mean ε, and the sunlight is AM1.5G. The sphere is far smaller than the wavelength, and a value for a range is a mean over photon energy.", "The lowest plasmon is taken as the first energy at which ε₁ rises through zero with an ε₂ under 2, or under 5 if that zero is sharp."], "values": {"unscreened_plasma_energy_of_free_electrons_eV": 5.49, "least_unscreened_plasma_energy_over_polarisations_eV": 5.3, "polarisation_of_plasmon_and_onset": "none, as they are those of the mean ε", "lowest_plasmon_eV": null, "interband_onset_eV": null, "reflectance_percent": {"450 nm": 67, "550 nm": 62, "633 nm": 59, "650 nm": 58}, "permittivity_at_633_nm": {"ε1": 21, "ε2": 38}, "interband_ε2": {"0.5 eV": 48, "0.75 eV": 28, "1 eV": 38, "1.25 eV": 42, "1.5 eV": 23, "2 eV": 39, "3 eV": 38, "5 eV": 7.5}, "colour_CIELAB": {"L*": 83, "a*": -1, "b*": -4, "C*": 4}, "sunlight_absorbed_by_an_opaque_piece_percent": 36, "daylight_through_a_10_nm_film_percent": 9, "width_of_hyperbolic_range_eV": 0.0, "absorption_of_a_small_sphere_in_water_um2_per_um3": {"400 to 700 nm": 5.6, "700 to 1350 nm": 4.1}, "mean_interband_ε2_from_800_to_2500_nm": 35}, "structure": {"cell": {"a": 5.439, "b": 10.879, "c": 3.846}, "sites": [["Ti", "4g", 0.2497, 0.125, 0], ["Rh", "2b", 0, 0, 0.5], ["Ir", "2d", 0, 0.5, 0.5], ["Ir", "4g", 0.2498, 0.3747, 0], ["Ir", "4h", 0.0017, 0.7493, 0.5]], "relaxed_in": "r²SCAN", "starting_structure": "a calculated one from the Alexandria database"}, "ground_state": {"method": "r²SCAN", "program": "dft", "energy_above_hull_meV_per_atom": 0, "magnetic_order": "none"}, "notes_on_the_results": {"notes": ["The free electrons' plasma energy is 5.49 eV (5.4 along a, 5.3 along b and 5.8 along c). The mean ε₁ first rises through zero at 0.92 eV, but with an ε₂ of 34 that is too damped to count as a plasmon. The mean ε has no plasmon up to 24 eV.", "Up to 8 eV, the mean ε₂ of the transitions between bands has local peaks of 52 at 1.1 eV and 48 at 2.4 eV. It is already over 1 at 0.3 eV, the lowest energy that is looked at, so no onset is given.", "Between 0.5 and 5 eV, a small sphere of it in water absorbs with its most prominent peak at 1.54 eV, where its cross-section for each volume is 6.7 μm² per μm³ and ε is 3.6 + 20i for the polarisation that absorbs most. By 5 eV that cross-section has risen further, to 50. The sphere's plasmon needs ε₁ near −3.5 and a small ε₂.", "From 1.05 eV to 1.17 eV, ε₁ is negative for one polarisation and positive for another, and that is the widest of several such stretches. But to count as hyperbolic it has to be larger in size than ε₂ in both, and no such range is 0.05 eV wide. Within that stretch it comes nearest at 1.12 eV, where ε is 8.8 + 55i along a, 9.3 + 54i along b and −9.4 + 52i along c."]}, "run_times": {"this_property": ["r²SCAN single point with independent-particle optics (16 atoms, 252 k-points, 126-point k-mesh for the optics, 281 bands, k·p interpolation between the k-points): 7.5 min on 4 vCPUs (AMD EPYC)."]}}